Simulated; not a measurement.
{"formula": "La2GeTe", "space_group": "R3m", "property": "refractive index and optical absorption", "method": {"name": "r²SCAN+rVV10 by independent particles, moved to HSE06's gap, without excitons, local fields, phonons or spin–orbit coupling", "program": "dft", "known_error": "In our tests on 54 crystals with direct gaps over 1.2 eV, it missed the refractive index measured below the gap by 3% on average, while Abbe numbers were about a quarter too high, and absorption near the edge was often only half the measured."}, "notes": ["If p, d or f levels of Te form a band edge, spin–orbit coupling mixes them, which can brighten a weak or forbidden transition, though not one that parity forbids, and can shrink the spread between polarisations. r²SCAN+rVV10 misplaces the f levels of La, so the transitions from or to them are unreliable.", "Coordinates of k are in the reciprocal axes of the conventional cell."], "caution": "The crystal's structure or ground state is in some doubt; see the notes after the results.", "structure": {"cell": {"a": 4.426, "c": 23.255}, "sites": [["La", "3a", 0, 0, 0], ["La", "3a", 0, 0, 0.1876], ["Ge", "3a", 0, 0, 0.593], ["Te", "3a", 0, 0, 0.7618]], "relaxed_in": "r²SCAN+rVV10", "starting_structure": "a calculated one from the Alexandria database"}, "values": {"refractive_index_at_long_wavelengths": 4.73, "electronic_permittivity": 22.4, "refractive_index_at_589_nm": 3.47, "refractive_index_at_589_nm_by_polarisation": {"across c": 3.58, "along c": 3.41}, "birefringence_at_long_wavelengths": 0.691, "birefringence_at_589_nm": 0.166, "abbe_number": null, "onset_of_direct_absorption_at_1_per_μm_eV": 0.26, "onset_above_band_gap_eV": 0.0, "onset_of_direct_absorption_at_10_per_μm_eV": 0.9, "direct_absorption_at_589_nm_per_μm": 25, "efficiency_of_an_ideal_solar_cell_0.5_μm_thick_by_direct_absorption_percent": 3.5}, "ground_state": {"method": "r²SCAN+rVV10", "program": "dft", "energy_above_hull_meV_per_atom": 70, "magnetic_order": "none"}, "notes_on_the_results": {"notes": ["Every transition is moved up by 0.11 eV, which makes the least direct gap 0.26 eV, as in HSE06. That is also its band gap.", "The transition across r²SCAN+rVV10's least direct gap, at the zone-boundary point k = (0, 0.5, 1), is weak: its Kane energy 2|p|²/m is 0.83 eV, as a mean over polarisations (1.2 across c and 0.00 along c). No transition at that point up to 3.0 eV higher has a mean Kane energy of 1 eV.", "Some polarisation reaches 1 per μm at 0.26 eV, and at 0.55 eV all of them do, a spread of 0.29 eV. By axis, it is first reached at 0.26 eV across c and 0.55 eV along c.", "Up to 7 eV, the mean ε₂, smoothed by 0.1 eV, has 5 peaks, of which the lowest in energy and the most prominent are 10 at 0.4 eV, 12 at 1.3 eV, 11 at 2.8 eV and 9.7 at 4.1 eV.", "Light of 589 nm lies above the direct gap, so the index there is the real part of a complex one, which we haven't tested and which can change fast with the wavelength. The mean index doesn't rise from 656 nm to 486, where it is 3.21 and 3.18, so it has no Abbe number.", "Sunlight (AM1.5G) offers 69.0 mA/cm² above the band gap of 0.26 eV, of which a film 500 nm thick on a mirror, with no reflection at its front, absorbs 68.9. With only the radiative loss of a perfect absorber with that gap, a film's efficiency would be 3.5%.", "The onsets share the error of HSE06's gap. In our tests on 27 semiconductors to which it gave under 1 eV, HSE06 missed the measured gap by 0.2 eV on average.", "The remaining notes are on the crystal's structure and ground state.", "The crystal lies 70 meV per atom above another structure of this formula, one from Alexandria in space group R-3m.", "In r²SCAN+rVV10, a gap as narrow as this crystal's is often half the real one, or less."]}, "run_times": {"this_property": ["HSE06 single point with band energies, 2 runs (4 atoms, 108 k-points): 23 s (bands at 2 k-points) and 30 s (bands at 5 k-points) on 16 vCPUs (Intel Xeon).", "r²SCAN+rVV10 single point with independent-particle optics (4 atoms, 256 k-points, 74 bands, k·p interpolation between the k-points): 53 s on 4 vCPUs (Intel Xeon).", "r²SCAN+rVV10 single point with independent-particle optics (4 atoms, 256 k-points, 1 k-point for the optics, 31 empty bands): 39 s on 4 vCPUs (Intel Xeon).", "Together these used 20 vCPU-minutes."]}}